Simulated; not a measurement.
{"step": "Rh(cod)(Cp)* → Rh(Cp)* + cod*", "covered_by": "(Cp)*, 2 in the cell, or 1.3 a nm²", "abbreviations": {"cod": "1,5-cyclooctadiene, C8H12", "Cp": "cyclopentadienyl, C5H5"}, "face": "Rh(111)", "about": "Part of a network of reactions for the thermal atomic layer deposition of Rh on itself. The slab was cut from the crystal at rev-vdW-DF2's lattice (a = 3.811 Å), and is 6.6 Å thick, with its lowest 50% of atoms held. In rev-vdW-DF2's tests of this slab with Cl, CO and an adatom, a finer k-mesh than the energies' moved an energy of adsorption by up to 0.01 eV (0.6%), a wider cell (where the site was the same) by 0.04 eV (2.1%), and more held layers by 0.06 eV (3.0%), where the percentages are of those energies' mean size. The clean slab has no moment in rev-vdW-DF2, but r²SCAN+rVV10 has a magnetic state that is 3 meV an atom lower, which isn't used.", "method": "Plane-wave PAW DFT in our DFT code. rev-vdW-DF2 made the structures and vibrations, from starts that learned potentials proposed, and r²SCAN+rVV10, optB88-vdW and RPBE are single points on those structures. optB88-vdW is close kin to rev-vdW-DF2, so their agreement shows little. RPBE has no dispersion, so it binds large fragments too weakly, to the slab and to each other. A star marks what is adsorbed. Energies are electronic, with no zero-point energy unless they say so. PET-MAD ran with D3 dispersion. The slab is Rh100, with its lowest 50 atoms held, in a cell of 1.57 nm² by 25 Å, with a dipole correction. Its k-mesh is 2×2 shifted for structures and 3×3 for energies, which are extrapolated from a Gaussian smearing of 0.2 eV. Each energy had a search for lower electronic states. rev-vdW-DF2's also tested for a magnet, and the other methods have spin only where it found one. In a bond or a structure the slab's atoms are marked (s) and the layer's (l), and z is from the slab's highest atom under the layer alone. Atoms count as bonded within 1.22 times the sum of their covalent radii plus 0.1 Å, and hollows of different stacking aren't told apart. Wavenumbers are with the slab held still, so by the reduced mass the stretch of a bond to one of its atoms is too low, by up to about half where that atom is much the lighter. The layer is held still too, so the stretch of a heavy atom's bond to one of its light atoms can be several times too low. The layer's copies are spectators, and whatever the equation names is added to them. Every structure has that same count, which stay whole on the slab but are arranged anew, and its energy is taken against the layer alone, as its own search arranged it, which needn't be the lowest way. What is added can squeeze the spectators into the rest of a small cell, which can cost more than on a wide face at this coverage. Only a metal atom that is added, bare or in a complex, may bond to spectators, and not if one of its ligands is their like. Any other bond to one counts as another species, and so as another step. Whether such a layer would form, or last at a process's temperature, isn't tested here. Each reactant and product is at its lowest found, in a cell of its own with the whole layer. But Rh(cod)(Cp)* was sought by landing the free molecule, so a lower form may lie behind a barrier. A path may pass through such a form, and the values still count from the given one.", "the_layer_alone_in_rev-vdW-DF2": {"copies_by_their_bonds": {"C to 1 Rh (×5)": 2}}, "search": "The learned potential PET-MAD began 64 scans, tried tops in 160 further arrangements of the spectators, and refined the lowest. DFT tried 3 of its lowest paths, and a lower one may exist. Moves between sites, of the spectators too, are taken to be faster than the step.", "known_errors": ["Against 15 barriers of small molecules on Ru, Rh, Ir and NiAl, derived from measurements (three are those of functionals that match molecular beams, one of them RPBE), the mean absolute error was 0.41 eV (46% of the mean size) in rev-vdW-DF2, 0.50 (55%) in r²SCAN+rVV10, 0.35 (39%) in optB88-vdW and 0.16 (18%) in RPBE. On average rev-vdW-DF2 put the 7 from the gas 0.56 eV (77%) too low, the 5 splittings on the surface 0.29 eV (31%) too low and the 3 recombinations 0.28 eV (22%) too high. In rev-vdW-DF2, 29 differences between them of over 0.2 eV (0.87 on average) were 58% off, and 86% had the right sign. So rev-vdW-DF2 missed our pass mark (0.2 eV and 25%, with differences under 50% off and 85% right in sign). RPBE met it. Trends between faces are barely tested. No measured case had a halogen, a precursor or a large ligand, or was on Mo or a silicide.", "In all 26 whole reactions that were checked against tabulated enthalpies (of metal halides, carbonyls and RuO₄), all four methods put the way from the gaseous precursor to the film too far uphill, by a mean 1.6 to 1.9 eV a molecule (47% to 57% of the mean size). Their spread doesn't show this error, and how it's shared among the steps is unknown.", "That check is of clean faces. Among spectators only two values were checked, water's binding among O on Ru and CO's barrier to burning among O on Rh (with 0.44 of a layer, against the measured 0.5), and the mean absolute error was 0.18 eV (20% of the mean size) in rev-vdW-DF2, 0.33 (37%) in r²SCAN+rVV10, 0.18 (21%) in optB88-vdW and 0.27 (30%) in RPBE. These are too few for a pass.", "A lower arrangement may exist. A fragment that is no step's reactant has seldom had such a start.", "Of 161 random states and tops on covered faces, a search twice as long from another seed found one lower by over 0.1 eV for 29 (18%), by 1.12 eV at most, and only a higher one for 25. It found one for 1 of the 2 that had none.", "In 14 random cases with no spin in the narrower cells, VASP's r²SCAN+rVV10 gave the saddles' heights over their two ends within 0.008 eV of this program's on average (1.0% of their mean size), and 0.04 eV at worst."], "outcome": "The top is a saddle that was converged on DFT's forces, with a negative curvature along its mode. DFT relaxations from its two sides gave the structures before and after it. Those could stop at 0.05 eV/Å, so either may be a shelf and no true minimum. It's the highest point of a path of several stages, not all of which DFT followed. The reactants are still whole on both sides of this saddle, so it only changes how they're bound. A further search went on from there towards the products, and its top lies 0.92 eV lower in rev-vdW-DF2.", "top_above_the_reactants_eV": {"covered": {"rev-vdW-DF2": 1.66, "r²SCAN+rVV10": 1.75, "optB88-vdW": 1.51, "RPBE": 2.0, "range": "0.49 eV, 28% of their mean size (0.24 eV without RPBE)"}, "clean": {"rev-vdW-DF2": 1.72, "r²SCAN+rVV10": 1.81, "optB88-vdW": 1.58, "RPBE": 2.06}}, "top_above_the_free_molecule_eV": {"covered": {"rev-vdW-DF2": 0.48, "r²SCAN+rVV10": 0.19, "optB88-vdW": 0.3, "RPBE": 2.66, "range": "2.47 eV, 272% of their mean size (0.29 eV without RPBE)", "signs": "agree"}, "clean": {"rev-vdW-DF2": 0.18, "r²SCAN+rVV10": -0.12, "optB88-vdW": 0.08, "RPBE": 2.24}}, "rise_of_the_top_from_the_clean_face_eV": {"rev-vdW-DF2": 0.3, "r²SCAN+rVV10": 0.32, "optB88-vdW": 0.22, "RPBE": 0.42, "range": "0.20 eV, 63% of their mean size (0.10 eV without RPBE)", "signs": "agree"}, "rates": {"about": "By transition-state theory, at kT/h over the highest in free energy of the top and the two sides, with no tunnelling, diffusion or count of equivalent paths. Where two fragments meet, a constant is per site, and is to be multiplied by both coverages. The adsorbate's atoms vibrate harmonically on a rigid slab, with imaginary modes and those under 50 cm⁻¹ raised to that, which understates the entropy of what is loosely bound. They leave out the layer's own vibrations and the entropy of its arrangements. The products apart have no energy here, so no rise to them is counted.", "°C": [200, 300, 400], "forward": {"rev-vdW-DF2_zero_point_change_to_the_top_eV": -0.14, "rev-vdW-DF2_prefactor_over_the_top_at_300_°C_per_s": "2.6e+13", "log10_rate_constant_per_s": {"rev-vdW-DF2": [-2.9, 0.0, 2.1], "r²SCAN+rVV10": [-3.8, -0.7, 1.4], "optB88-vdW": [-1.2, 1.4, 3.3], "RPBE": [-6.4, -2.9, -0.4], "range": [5.2, 4.3, 3.7], "range_without_RPBE": [2.6, 2.1, 1.9]}}, "from_the_gas": {"about": "Of an ideal gas that is trapped at every collision, and then either leaves or takes this step, on 15 sites a nm². It assumes a free way to where the path begins, which may be a ready hole in the layer, so the real chance may be orders of magnitude lower.", "collisions_per_site_and_s_at_10_Pa": [4900.0, 4400.0, 4100.0], "log10_chance_per_collision_if_the_way_in_is_free": {"rev-vdW-DF2": [-8.1, -7.4, -6.8], "r²SCAN+rVV10": [-5.1, -4.8, -4.6], "optB88-vdW": [-6.2, -5.8, -5.4], "RPBE": [-31.3, -26.5, -23.1], "range": [26.2, 21.7, 18.5], "range_without_RPBE": [3.0, 2.6, 2.2]}}}, "in_rev-vdW-DF2": {"apart": {"Rh(cod)(Cp)*": "C to 1 Rh (×5)"}, "along_the_path": {"before": {"eV_against_the_top_on_the_structures_mesh": -1.53, "parting_Rh1–C14_Å": 2.12, "bonded": "no bond to the slab"}, "top": {"eV_against_the_top_on_the_structures_mesh": 0.0, "parting_Rh1–C14_Å": 2.15, "bonded": "C to 1 Rh (×2); H to 1 Rh"}, "after": {"eV_against_the_top_on_the_structures_mesh": -1.07, "parting_Rh1–C14_Å": 2.23, "bonded": "Rh to 1 Rh; C to 1 Rh (×2); H to 1 Rh"}}, "at_the_top": {"bonds_to_the_slab_Å": {"C12–Rh(s)": [2.12], "C14–Rh(s)": [2.42], "H15–Rh(s)": [1.87]}, "own_bonds_Å": {"C2–C4": 1.35, "C4–C6": 1.5, "C6–C9": 1.54, "Rh1–C12": 2.34, "C9–C12": 1.53, "Rh1–H13": 1.86, "C12–H13": 1.2, "Rh1–C14": 2.15, "C12–C14": 1.46, "C14–H15": 1.16, "C14–C16": 1.51, "C2–C19": 1.5, "C16–C19": 1.55, "Rh1–C22": 2.21, "Rh1–C24": 2.24, "C22–C24": 1.44, "Rh1–C26": 2.27, "C24–C26": 1.42, "Rh1–C28": 2.25, "C26–C28": 1.44, "Rh1–C30": 2.23, "C22–C30": 1.43, "C28–C30": 1.43}, "bader_charge_e": 0.1, "bader_charges_e": {"Rh1": 0.41, "C2": -0.04, "C4": -0.05, "C6": 0.04, "C9": 0.04, "C12": -0.16, "C14": -0.21, "C16": 0.05, "C19": 0.05, "C22": -0.09, "C24": -0.09, "C26": -0.09, "C28": -0.07, "C30": -0.09}, "work_function_eV": {"the_layer_alone": 4.38, "with_it": 3.54}, "moment_of_the_cell_μB": 0.44, "wavenumbers_cm-1": "182i 27 40 46 63 75 85 105 123 131 141 178 202 240 252 270 293 306 326 375 407 459 506 521 561 609 631 671 721 759 774 776 788 792 799 808 811 855 858 860 874 886 941 972 974 977 992 996 1028 1031 1046 1071 1100 1114 1132 1168 1172 1199 1234 1241 1253 1273 1287 1306 1314 1316 1323 1332 1380 1386 1402 1403 1408 1415 1460 1602 2031 2222 2820 2828 2896 2934 2944 2952 2974 2997 3015 3033 3038 3058 3122 3139 3145", "to_the_nearest_spectators_Å": ["H25–H(l) 2.55", "C24–H(l) 2.81"], "structure_Å": "Rh1 0.00 0.00 3.17; C2 2.07 0.76 5.11; H3 1.87 -0.05 5.83; C4 1.16 1.75 5.00; H5 0.30 1.73 5.69; C6 1.25 2.97 4.13; H7 1.82 3.76 4.64; H8 0.23 3.37 4.01; C9 1.84 2.76 2.72; H10 1.59 3.66 2.13; H11 2.94 2.72 2.73; C12 1.31 1.52 1.99; H13 0.11 1.49 2.06; C14 1.92 0.21 2.21; H15 1.53 -0.70 1.60; C16 3.19 -0.07 2.97; H17 3.23 -1.16 3.14; H18 4.08 0.17 2.34; C19 3.35 0.66 4.34; H20 4.09 0.10 4.93; H21 3.77 1.66 4.17; C22 -1.22 -1.84 3.04; H23 -1.15 -2.54 2.21; C24 -2.12 -0.72 3.12; H25 -2.82 -0.42 2.33; C26 -1.92 -0.08 4.37; H27 -2.45 0.80 4.74; C28 -0.90 -0.81 5.08; H29 -0.53 -0.57 6.07; C30 -0.47 -1.89 4.25; H31 0.28 -2.64 4.51; Rh(s) 0.95 1.89 -0.07; Rh(s) 2.27 -0.43 -0.10; H(l) -4.49 1.50 2.48; H(l) -4.12 -2.59 2.49"}}, "notes": ["On the clean face, the reactants are still whole on both sides of the saddle, so it only changes how they're bound.", "In RPBE the reactant lies above the free molecule at this structure, so barriers and rates from that state mean little there."], "doubts": ["Some of these results are doubtful; see the notes after them."], "notes_on_the_results": {"doubts": ["The top has a moment, but r²SCAN+rVV10 would make the whole slab a magnet. So that method ran without spin, and its energy includes rev-vdW-DF2's change with spin, of -0.01 eV."]}, "run_times": ["a search for a fragment's layers with the learned potential PET-MAD (160 atoms): 1,438 s on 16 vCPUs (AMD EPYC).", "anneals by molecular dynamics, and relaxations with a learned potential, and not DFT (120 atoms): 133 s on one shared H100.", "relaxations with a learned potential, and not DFT (120 atoms): 1 s on one shared H100.", "rev-vdW-DF2 relaxation of a slab in our DFT code, 4 runs (120 atoms): 124 to 197 s each on 16 vCPUs (AMD EPYC).", "rev-vdW-DF2 single point on a slab in our DFT code, with a search for lower electronic states, 3 runs (120 to 151 atoms): 139 to 813 s each on 16 vCPUs (AMD EPYC, Intel Xeon).", "a search for a fragment's poses with the learned potential PET-MAD (131 atoms): 1,422 s on 16 vCPUs (AMD EPYC).", "a search for a step's saddles with the learned potential PET-MAD, 3 runs (131 to 151 atoms): 4,284 to 8,593 s each on 16 vCPUs (AMD EPYC, Intel Xeon).", "a search for a fragment's poses among spectators with the learned potential PET-MAD (151 atoms): 611 s on 16 vCPUs (AMD EPYC).", "rev-vdW-DF2 search for a saddle and its ends in our DFT code, with the learned potential PET-MAD choosing the steps, 2 runs (151 atoms): 2,861 to 20,348 s each on 16 vCPUs (AMD EPYC, Intel Xeon).", "r²SCAN+rVV10 single point on a slab in our DFT code, with a search for lower electronic states, 2 runs (120 to 151 atoms): 460 to 539 s each on 16 vCPUs (AMD EPYC).", "optB88-vdW single point on a slab in our DFT code, with a search for lower electronic states (120 atoms): 134 s on 16 vCPUs (AMD EPYC).", "RPBE single point on a slab in our DFT code, with a search for lower electronic states (120 atoms): 84 s on 16 vCPUs (AMD EPYC).", "rev-vdW-DF2 single point on a slab in our DFT code, with a search for lower electronic states (151 atoms): 1,471 s on 32 vCPUs (Intel Xeon).", "optB88-vdW single point on a slab in our DFT code, with a search for lower electronic states (151 atoms): 503 s on 32 vCPUs (AMD EPYC).", "RPBE single point on a slab in our DFT code, with a search for lower electronic states (151 atoms): 1,028 s on 32 vCPUs (Intel Xeon).", "rev-vdW-DF2 force constants of an adsorbate by finite differences in our DFT code, 6 runs (151 atoms): 2,815 to 8,416 s each on 16 vCPUs (AMD EPYC, Intel Xeon)."]}